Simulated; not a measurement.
{"formula": "Sc2Te5O13", "space_group": "P-1", "property": "electric field gradients and quadrupole couplings", "method": {"name": "r²SCAN+rVV10", "program": "dft", "known_error": "In our tests on 74 crystals, 83 quadrupole couplings of various elements lay typically 10% from the measured ones, and within 25% four times in five, though small ones can be far off."}, "notes": ["The gradients are for atoms at rest. Vzz is the tensor's principal value of largest size. A coupling is the size of eQVzz/h, for the isotope's tabulated quadrupole moment Q (Stone, IAEA, INDC(NDS)-0833, 2021). A site's number counts its element's sites in the structure's order.", "Spin–orbit coupling is left out, which can move the gradients at and beside Te. In our tests it moved some heavy elements' by next to nothing, and Bi's in Bi₂Se₃ by over half.", "The remaining notes are on the crystal's structure and ground state.", "The gap in r²SCAN+rVV10 is typically 20 to 30% too narrow, by our tests."], "values": {"sites": {"Sc1": {"Vzz_1e21_V_per_m2": 2.73, "asymmetry": 0.67, "Vzz_axis": "at 21° to its shortest bond (to O)", "isotope": "45Sc", "quadrupole_coupling_size_MHz": 14.5, "highest_NQR_line_MHz": 2.97}, "Sc2": {"Vzz_1e21_V_per_m2": -3.72, "asymmetry": 0.71, "Vzz_axis": "at 24° to its shortest bond (to O)", "isotope": "45Sc", "quadrupole_coupling_size_MHz": 19.8, "highest_NQR_line_MHz": 4.02}, "Te1": {"Vzz_1e21_V_per_m2": -47.7, "asymmetry": 0.43}, "Te2": {"Vzz_1e21_V_per_m2": -47.3, "asymmetry": 0.13}, "Te3": {"Vzz_1e21_V_per_m2": -49.7, "asymmetry": 0.08}, "Te4": {"Vzz_1e21_V_per_m2": -48.8, "asymmetry": 0.15}, "Te5": {"Vzz_1e21_V_per_m2": -51.0, "asymmetry": 0.23}, "O1": {"Vzz_1e21_V_per_m2": 10.2, "asymmetry": 0.22, "isotope": "17O", "quadrupole_coupling_size_MHz": 6.29, "highest_NQR_line_MHz": 1.87}, "O2": {"Vzz_1e21_V_per_m2": 10.3, "asymmetry": 0.25, "isotope": "17O", "quadrupole_coupling_size_MHz": 6.39, "highest_NQR_line_MHz": 1.89}, "O3": {"Vzz_1e21_V_per_m2": 12.2, "asymmetry": 0.58, "isotope": "17O", "quadrupole_coupling_size_MHz": 7.52, "highest_NQR_line_MHz": 2.13}, "O4": {"Vzz_1e21_V_per_m2": 8.71, "asymmetry": 0.29, "isotope": "17O", "quadrupole_coupling_size_MHz": 5.39, "highest_NQR_line_MHz": 1.59}, "O5": {"Vzz_1e21_V_per_m2": 9.35, "asymmetry": 0.79, "isotope": "17O", "quadrupole_coupling_size_MHz": 5.79, "highest_NQR_line_MHz": 1.59}, "O6": {"Vzz_1e21_V_per_m2": 10.7, "asymmetry": 0.41, "isotope": "17O", "quadrupole_coupling_size_MHz": 6.6, "highest_NQR_line_MHz": 1.92}, "O7": {"Vzz_1e21_V_per_m2": 11.3, "asymmetry": 0.38, "isotope": "17O", "quadrupole_coupling_size_MHz": 6.99, "highest_NQR_line_MHz": 2.04}, "O8": {"Vzz_1e21_V_per_m2": 10.8, "asymmetry": 0.33, "isotope": "17O", "quadrupole_coupling_size_MHz": 6.68, "highest_NQR_line_MHz": 1.96}, "O9": {"Vzz_1e21_V_per_m2": 9.87, "asymmetry": 0.25, "isotope": "17O", "quadrupole_coupling_size_MHz": 6.11, "highest_NQR_line_MHz": 1.81}, "O10": {"Vzz_1e21_V_per_m2": 10.5, "asymmetry": 0.05, "isotope": "17O", "quadrupole_coupling_size_MHz": 6.51, "highest_NQR_line_MHz": 1.95}, "O11": {"Vzz_1e21_V_per_m2": 10.6, "asymmetry": 0.39, "isotope": "17O", "quadrupole_coupling_size_MHz": 6.59, "highest_NQR_line_MHz": 1.92}, "O12": {"Vzz_1e21_V_per_m2": 9.83, "asymmetry": 0.42, "isotope": "17O", "quadrupole_coupling_size_MHz": 6.08, "highest_NQR_line_MHz": 1.77}, "O13": {"Vzz_1e21_V_per_m2": 10.5, "asymmetry": 0.23, "isotope": "17O", "quadrupole_coupling_size_MHz": 6.5, "highest_NQR_line_MHz": 1.93}}}, "structure": {"cell": {"a": 6.598, "b": 8.531, "c": 10.371, "alpha": 86.46, "beta": 86.27, "gamma": 74.06}, "sites": [["Sc", "2i", 0.0105, 0.2548, 0.2463], ["Sc", "2i", 0.4478, 0.9563, 0.8093], ["Te", "2i", 0.1432, 0.86, 0.0991], ["Te", "2i", 0.1648, 0.2983, 0.6374], ["Te", "2i", 0.2657, 0.8984, 0.478], ["Te", "2i", 0.2888, 0.3813, 0.9745], ["Te", "2i", 0.4545, 0.4114, 0.2992], ["O", "2i", 0.0256, 0.8543, 0.5666], ["O", "2i", 0.0471, 0.3286, 0.0509], ["O", "2i", 0.0673, 0.7721, 0.2827], ["O", "2i", 0.0785, 0.5126, 0.6962], ["O", "2i", 0.1422, 0.0022, 0.9111], ["O", "2i", 0.2301, 0.0171, 0.1844], ["O", "2i", 0.3051, 0.7309, 0.7784], ["O", "2i", 0.3192, 0.2444, 0.2915], ["O", "2i", 0.3367, 0.0072, 0.6148], ["O", "2i", 0.3543, 0.2178, 0.7703], ["O", "2i", 0.3504, 0.4932, 0.1171], ["O", "2i", 0.449, 0.6854, 0.5193], ["O", "2i", 0.4794, 0.1763, 0.0152]], "relaxed_in": "r²SCAN+rVV10", "starting_structure": "a calculated one from the Materials Project"}, "ground_state": {"method": "r²SCAN+rVV10", "program": "dft", "energy_above_hull_meV_per_atom": 0, "magnetic_order": "none"}, "run_times": {"this_property": ["r²SCAN+rVV10 single point with electric field gradients (40 atoms, 72 k-points): 30 s on 16 vCPUs (AMD EPYC)."]}}